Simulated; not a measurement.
{"formula": "ScGaAl2S6", "space_group": "C2/c", "property": "orbital make-up of the electronic states", "method": {"name": "r²SCAN, with Löwdin's projections of the states", "program": "our DFT code", "known_error": "In our tests on 61 crystals, our DFT code and VASP agreed within 0.05 eV on a centre and 1 point on a share nine times in ten, but another choice of orbitals often changes a share by 10 to 60% of itself, and typically moves a centre by 0.1 eV, or by 0.3 for an early metal's d and 0.7 for a metal's p."}, "notes": ["Our DFT code projects the states on free atoms' orbitals, made orthogonal by Löwdin's method, and our own script averages over energy, so counts and shares are approximate.", "A shell's centre is the mean energy of the middle 80% of its filled states, over all its element's atoms, and its marks are the means around their 10% and 90% points. Its count includes its share of the bonds, so a formally empty shell has one too.", "Energies are from the valence-band top, and states are counted down to −17 eV. A shell may have gaps between its marks, so its centre is a mean and needn't be a level. Weight in a distant band can pull a mark far out, and the centre too.", "The shares of the highest filled and the lowest empty state are means over any states that are degenerate with them. Those within 0.3 eV can differ, since a flatter band nearby can outweigh that state.", "The rest of the states lies in shells that aren't named, such as most elements' outer s, or in no orbital, as between the atoms. Most metals' empty p shells aren't projected on, so their neighbours' counts and shares take in part of that weight.", "The d shell of Sc is wide enough to take in part of the neighbours' states, so its weight in the filled states can be too high.", "The remaining notes are on the crystal's structure and ground state.", "The gap in r²SCAN is typically 20 to 30% too narrow, by our tests."], "values": {"filled_shells": {"Sc 3d": {"electrons_per_atom": 1.5, "centre_eV": null, "lower_mark_eV": null, "upper_mark_eV": -1.2}, "Ga 4s": {"electrons_per_atom": 0.9, "centre_eV": -7.41, "lower_mark_eV": -13.4, "upper_mark_eV": -4.1}, "Ga 4p": {"electrons_per_atom": 1.7, "centre_eV": null, "lower_mark_eV": null, "upper_mark_eV": -2.4}, "Al 3p": {"electrons_per_atom": 1.6, "centre_eV": null, "lower_mark_eV": null, "upper_mark_eV": -2.1}, "S 3p": {"electrons_per_atom": 4.7, "centre_eV": -2.54, "lower_mark_eV": -5.2, "upper_mark_eV": -0.7}}, "shares_within_0.3_eV_of_the_valence_band_top_percent": {"S 3p": 95, "Sc 3d": 2, "Al 3p": 1, "the rest": 2}, "shares_within_0.3_eV_of_the_conduction_band_bottom_percent": {"Sc 3d": 42, "Ga 4s": 23, "S 3p": 16, "Al 3p": 7, "Ga 4p": 1, "the rest": 11}, "shares_of_the_highest_filled_state_percent": {"S 3p": 96, "Sc 3d": 2, "the rest": 2}, "shares_of_the_lowest_empty_state_percent": {"Sc 3d": 36, "Ga 4s": 26, "S 3p": 16, "Al 3p": 8, "Ga 4p": 1, "the rest": 13}}, "structure": {"cell": {"a": 11.89, "b": 11.09, "c": 6.286, "beta": 101.58}, "sites": [["Sc", "4e", 0, 0.0923, 0.25], ["Ga", "4e", 0, 0.7228, 0.25], ["Al", "8f", 0.1858, 0.4107, 0.2947], ["S", "8f", 0.1177, 0.0922, 0.6374], ["S", "8f", 0.1197, 0.2481, 0.0962], ["S", "8f", 0.1327, 0.4158, 0.6201]], "relaxed_in": "r²SCAN", "starting_structure": "a calculated one from the Alexandria database"}, "ground_state": {"method": "r²SCAN", "program": "our DFT code", "energy_above_hull_meV_per_atom": 89, "magnetic_order": "none"}, "notes_on_the_results": {"notes": ["Part of Sc 3d lies far down, among the s bands, which pull its lower mark down to −9.6 eV, and can pull its centre too, which comes out at −2.93 eV, so neither is given as a value.", "Part of Ga 4p lies far down, among the s bands, which pull its lower mark down to −12.9 eV, and can pull its centre too, which comes out at −6.55 eV, so neither is given as a value.", "Part of Al 3p lies far down, among the s bands, which pull its lower mark down to −12.9 eV, and can pull its centre too, which comes out at −6.56 eV, so neither is given as a value."]}, "run_times": {"this_property": ["Our DFT code, r²SCAN single point with density of states (20 atoms, 36 k-points, 441-point k-mesh for the density of states): 31 s on 16 vCPUs (AMD EPYC)."]}}